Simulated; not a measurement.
{"formula": "CaAlF5", "space_group": "C2/c", "property": "point defect", "of": {"defect": "Mg on Al's site"}, "method": {"name": "r²SCAN supercell at one k-point, searched from several starting structures in PBEsol, corrected for its size, and set against HSE06's band edges", "program": "VASP 6.6.1, with our DFT code for the band edges and the permittivity, and pydefect 0.10.1 for the correction", "known_error": "Twenty-four acceptors' levels were 0.26 eV from measured ones on average, and mostly too deep, and localised holes were up to 0.8 eV too deep; formation energies were 0.5 eV off for Schottky and Frenkel pairs, nearly all in halides, and a like calculation of neutral oxygen vacancies was 0.8 eV off."}, "notes": ["Charges from +1 to −1 were calculated, in a supercell of 70 atoms whose images lie 9.7 Å apart. There, at one mean-value k-point, away from Γ, VASP relaxed nine defect structures with PBEsol, and then, with r²SCAN, the best at each charge that the defect held. A relaxation stops, often at its first step in the second functional, once it is predicted to gain under 4 meV more in the first or 8 meV in the second, and that gain is counted. One that runs out of steps may have up to 50 meV left. The size correction (after Kumagai and Oba) uses a static permittivity of 4.4 to 6.6 by axis.", "The remaining notes are on the crystal's structure and ground state.", "The gap of a halide in r²SCAN is typically 25 to 35% too narrow, by our tests."], "caution": "Some of these results are doubtful; see the notes after them.", "structure": {"cell": {"a": 8.722, "b": 6.311, "c": 7.324, "beta": 114.95}, "sites": [["Ca", "4e", 0, 0.4553, 0.25], ["Al", "4a", 0, 0, 0], ["F", "4e", 0, 0.0598, 0.25], ["F", "8f", 0.0123, 0.2836, 0.9725], ["F", "8f", 0.2219, 0.0188, 0.6139]], "relaxed_in": "r²SCAN", "starting_structure": "a measured one from the Crystallography Open Database"}, "values": {"host_band_gap_eV": 9.63, "stable_charges": [0, -1], "further_charges_may_be_stable": true, "transition_levels": [{"charges": "0/-1", "above_valence_band_eV": 3.28, "below_conduction_band_eV": 6.35, "kind": "hole localised at the defect"}], "formation_energy_with_fermi_level_at_valence_band_top_eV": {"0": 0.64, "-1": 3.91}, "formation_energy_with_fermi_level_in_mid_gap_eV": -0.9, "growth_for_these_energies": {"favours_the_defect": "most", "chemical_potentials_from_elements_at_0_K_eV": {"Mg": -9.33, "Al": -12.21}, "in_equilibrium_with": ["the phases into which the crystal would decompose, in its place", "F₂ gas at 1000 K and 1 bar", "solid AlF₃ from the Materials Project", "solid MgF₂ from the Materials Project"]}, "unpaired_electrons": {"0": 1, "-1": 0}, "capture_of_a_carrier": {"charge_before": 0, "captures": "electron", "zero_phonon_line_eV": 6.35, "relaxation_energy_eV": 2.36, "mean_phonon_energy_meV": 56, "huang_rhys_factor": 42.5, "classical_barrier_to_nonradiative_capture_eV": 1.69, "emission_peak_if_radiative_eV": 3.99, "emission_width_at_300_K_eV": 0.96}}, "ground_state": {"method": "r²SCAN", "program": "our DFT code", "energy_above_hull_meV_per_atom": 5, "magnetic_order": "none"}, "notes_on_the_results": {"notes": ["Aligned by the mean electrostatic potential, HSE06's valence-band top lies 1.11 eV below r²SCAN's, and its conduction-band bottom 0.31 eV above r²SCAN's, whose gap is 8.21 eV with the supercell's settings. Unless it is said below, a deep level stays put while those edges move, so its depth changes by that edge's shift.", "At the level (0/−1) the hole is localised on a single F (one with 1 Ca and 1 Mg neighbours). Its energy is taken from the orbital that it empties, in the distorted cell with that orbital filled, since r²SCAN would spread it out, and moves with the valence-band top from r²SCAN to HSE06. It isn't known whether the defect can turn positive, since no starting structure put a second hole into the first one's distortion.", "At a charge of −1, it has 6 F at 1.89 to 2.00 Å, where Al had 6 F at 1.76 to 1.87 Å. At a charge of 0 the defect has the localised hole. 70% of its orbital is on one F, with 27% on another F nearby. The first F's bond to Mg, of 1.89 Å, lengthens by 0.11 Å, and its bond to Ca, of 2.08 Å, lengthens by 0.29 Å. The angle between those two bonds closes from 177° to 164°. Farther out, one F at 2.68 Å moves most, by 0.48 Å inwards.", "These energies put the crystal 5 meV per atom above its competing phases of other formulas, which is within the functional's error, so it is taken as level with them, which narrows the chemical potentials' range or fixes them.", "At a charge of 0 the defect can capture an electron from the conduction-band bottom, which frees 6.35 eV. The atoms then move, by 4.1 amu^½ Å in mass-weighted distance, and give 2.36 eV to phonons, so the emission peaks at 3.99 eV. Of that relaxation, 0.64 eV is the correction for the cell's size, mostly for the ions' polarisation beyond it. The motion and its forces are only those within the cell. By the forces that set off that motion, the phonons' mean energy is 56 meV, and so the Huang–Rhys factor is 42. That makes the band 0.85 eV wide at half its height in the cold, and 0.96 eV at 300 K. The two states' parabolas cross 1.7 eV up, which is the classical barrier to capture without light. Any error in HSE06's gap passes into these energies. Stiff modes rule the phonons' mean energy, so the Huang–Rhys factor is a lower bound. The electron is taken from its band's edge, though by this method it first traps itself in this crystal, by perhaps 0.26 eV, which would lower the zero-phonon line by as much. In our tests in GaN, this method's emission peaks were 0.15 to 0.9 eV too low.", "By this method a hole also traps itself in the perfect crystal, by 1.73 eV, so no more than the rest of its depth binds it to the defect.", "F₂ is taken as no richer than at 1000 K and 1 bar, and all else is at 0 K. With the Fermi level less than 5.72 eV below the conduction-band bottom its energy is below zero, so it would form until it had pushed the Fermi level back.", "Only the nearest neighbours are listed, so longer bonds may be left out. HSE06 often makes so wide a gap too narrow, by a few tenths of an eV or, in the widest, by over 2 eV, so levels may lie further from one edge or both than is given, and one just inside the true gap may be missed. The edges' error also passes into the formation energies of charged states, and of those with a shallow or localised carrier."]}, "run_times": {"this_property": ["Our DFT code, r²SCAN single point (14 atoms, 60 k-points): 7 s on 4 vCPUs (AMD EPYC).", "Our DFT code, HSE06 single point with band energies (14 atoms, 32 k-points, bands at 2 k-points): 44 s on 16 vCPUs (AMD EPYC).", "Our DFT code, r²SCAN single point with band energies (14 atoms, 100 k-points, bands at 4 k-points): 11 s on 4 vCPUs (AMD EPYC).", "Our DFT code, r²SCAN DFPT Γ-point phonons, permittivity and Born charges with their ground state (14 atoms, 60 k-points, further k-points of its own for the field's response): 19 s on 16 vCPUs (AMD EPYC).", "pydefect, finite-size charge corrections, 18 runs: 2 to 4 s each on 4 vCPUs (AMD EPYC), summing to 49 s.", "Its runs, timed or not, include those on the perfect crystal, and any on an element, but not those behind its hull of competing phases."]}}